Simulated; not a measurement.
{"formula": "Ce3Au3Sb4", "space_group": "I-43d", "property": "a calculation that gave no result", "of": {"calculation": "the phonons' Boltzmann equation", "settings": {"functional": "r2SCAN", "temperature": 300, "grain": 100}}, "method": {"name": "the phonons' Boltzmann equation, for the crystal as relaxed in r²SCAN+rVV10", "program": "dft"}, "notes": ["The remaining notes are on the crystal's structure and ground state.", "r²SCAN leaves the 4f electron of trivalent Ce at the Fermi level, which can make an insulator a metal. A partly filled 4f shell has several states in r²SCAN, and a calculation can end in one that is up to 0.1 eV per atom above the lowest.", "In our tests on intermetallic compounds and pnictides of trivalent Ce, HSE06 narrowed the gap in over a third, and widened it in most others. So the gap in r²SCAN+rVV10 can be too wide as well as too narrow.", "r²SCAN+rVV10 can choose the wrong magnetic order, or give one to a crystal that really has none."], "caution": "The crystal's structure or ground state is in some doubt; see the notes after the results.", "structure": {"cell": {"a": 10.081}, "sites": [["Ce", "12a", 0.375, 0, 0.25], ["Au", "12b", 0.875, 0, 0.25], ["Sb", "16c", 0.0854, 0.0854, 0.0854]], "relaxed_in": "r²SCAN+rVV10", "starting_structure": "a calculated one from the Open Quantum Materials Database"}, "ground_state": {"method": "r²SCAN+rVV10", "program": "dft", "energy_above_hull_meV_per_atom": 0, "magnetic_order": "ferrimagnetic", "kind_of_order_is_decided_in_this_method": false}, "notes_on_the_results": {"notes": ["The conductivity isn't settled, since the calculation of too many of the displaced supercells failed.", "The remaining notes are on the crystal's structure and ground state.", "The magnetic order is undecided, since the states that were compared may fill their orbitals differently.", "The ground state's band edges weren't searched for again with spin–orbit coupling, so its gap with that may be too wide."]}, "run_times": {"this_calculation": ["Drawing of randomly displaced supercells: 1 s on 4 vCPUs (AMD EPYC).", "r²SCAN+rVV10 single point, 13 runs (100 atoms, spin-polarised): from 14 min (12 k-points) to 35 min (16 k-points) on 32 vCPUs (AMD EPYC), summing to 5.1 h.", "r²SCAN+rVV10 single point, 37 runs (spin-polarised): from 5.7 min (60 atoms, 12 k-points) to 49 min (100 atoms, 9 k-points) on 16 vCPUs (AMD EPYC), summing to 15 h.", "r²SCAN+rVV10 single point, with its SCF unconverged, 4 runs (80 atoms, 18 k-points, spin-polarised): 4.4 to 6.5 h each on 16 vCPUs (AMD EPYC), summing to 21 h.", "r²SCAN+rVV10 single point, out of memory, 2 runs (80 atoms, 18 k-points, spin-polarised): 1 s each on 32 vCPUs (Intel Xeon).", "r²SCAN+rVV10 single point, unfinished, 2 runs (80 atoms, 18 k-points, spin-polarised): 5.0 h each on 16 vCPUs (AMD EPYC).", "Together these used 902 vCPU-hours."]}}